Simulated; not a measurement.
{"formula": "Cs6Ag2O", "space_group": "P6_3mc", "property": "relaxed structure and formation energy", "method": {"name": "r²SCAN", "program": "dft", "known_error": "On alloys and other crystals with few anions or none in our tests, it missed measured formation enthalpies by 0.05 eV per atom and volumes by 1.5% on average. Its competing phases and elements may have used any of our builds. Put on one zero, their energies agreed within 0.13 meV per atom in nine of ten, but about one magnetic run in fifty ended in another state."}, "notes": ["The hull is built from a list of measured and predicted phases of these elements, in the same method. Most of those were relaxed by a learned potential and then loosely by DFT, which in a few left the potential's cell as it was.", "In our tests the cohesive energies of 22 transition metals missed by 0.4 eV per atom on average, and a compound carries its elements' errors in proportion.", "The states at the Fermi level are averaged over about 0.1 eV.", "A label such as Cs1 counts that element's sites, in the structure's order.", "The formation energy is relative to bcc Cs, fcc Ag and O₂ molecules.", "Our list of phases has no other structure of this formula, so none was compared."], "values": {"formation_energy_eV_per_atom": -0.322, "energy_above_hull_meV_per_atom": 79, "cohesive_energy_eV_per_atom": 1.73, "band_gap_eV": 0.0, "states_at_fermi_level_per_eV_per_atom": 0.49, "unenhanced_sommerfeld_coefficient_mJ_per_K2_per_mol_of_atoms": 1.16, "density_g_per_cm3": 3.81, "volume_Å3_per_atom": 49.88, "magnetic_order": "none", "dimensions_of_bonding": 3, "is_polar": true, "nearest_neighbours_Å": {"Cs–O": 2.84, "Cs–Ag": 4.01}, "neighbours": {"Cs1": "1 O at 2.85 Å, 4 Cs (2 at 3.98 and 2 at 4.15 Å) and 3 Ag (1 at 4.01 and 2 at 4.22 Å)", "Cs2": "1 O at 2.84 Å, 6 Cs (2 at 3.96, 2 at 3.98 and 2 at 4.48 Å) and 4 Ag (1 at 4.20, 2 at 4.22 and 1 at 4.57 Å)", "Ag1": "9 Cs (3 at 4.01 and 6 at 4.22 Å)", "Ag2": "12 Cs (3 at 4.20, 6 at 4.22 and 3 at 4.57 Å)", "O": "6 Cs (3 at 2.84 and 3 at 2.85 Å) [OCs₆ octahedron]"}, "lowest_mixture_of_other_formulas": [{"formula": "Cs7O", "space_group": "P-6m2", "share_of_atoms": 0.622, "formation_energy_eV_per_atom": -0.453, "structure_is_from": "the Materials Project"}, {"formula": "Ag", "share_of_atoms": 0.222}, {"formula": "Cs11O3", "space_group": "P2_1/c", "share_of_atoms": 0.156, "formation_energy_eV_per_atom": -0.767, "structure_is_from": "the Materials Project"}], "energy_above_that_mixture_meV_per_atom": 79}, "structure": {"cell": {"a": 8.443, "c": 14.546}, "sites": [["Cs", "6c", 0.1693, 0.8307, 0], ["Cs", "6c", 0.4899, 0.5101, 0.2212], ["Ag", "2a", 0, 0, 0.2171], ["Ag", "2b", "1/3", "2/3", 0.4935], ["O", "2b", "1/3", "2/3", 0.1056]], "relaxed_in": "r²SCAN", "before_relaxation": {"source": "a calculated one from the Alexandria database", "space_group": "P6_3mc", "cell": {"a": 8.643, "c": 14.82}, "sites": [["Cs", "6c", 0.1715, 0.8285, 0], ["Cs", "6c", 0.4893, 0.5107, 0.2216], ["Ag", "2a", 0, 0, 0.2106], ["Ag", "2b", "1/3", "2/3", 0.4934], ["O", "2b", "1/3", "2/3", 0.107]]}}, "notes_on_the_results": {"notes": ["DFT reaches this structure both by itself and after a learned potential has taken the relaxation's first steps. No distortion of lower symmetry was looked for, except any that an order of spins or orbitals brings, so the crystal may be unstable against one.", "No moments survive from a start with parallel spins."]}, "run_times": {"relaxation_and_ground_state": ["The learned potential PET-MAD, first guess at the structure, which DFT may not use (18 atoms): 16 s on 4 vCPUs (Intel Xeon).", "r²SCAN single point, 3 runs (18 atoms): from 36 s (75 k-points, light settings) to 79 s (18 k-points, spin-polarised) on 4 vCPUs (Intel Xeon), summing to 3.2 min.", "r²SCAN single point (18 atoms, 75 k-points, spin-polarised, light settings): 9 s on 16 vCPUs (AMD EPYC).", "r²SCAN relaxation, 4 runs (18 atoms): from 10 s (32 k-points, 5 steps) to 51 s (75 k-points, 5 steps) on 16 vCPUs, summing to 2.1 min.", "r²SCAN single point with band energies (18 atoms, 75 k-points, bands at 48 k-points): 54 s on 16 vCPUs (Intel Xeon).", "Together these used 65 vCPU-minutes."]}}